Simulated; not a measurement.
{"formula": "HfHTeCl", "space_group": "R3m", "property": "spin–orbit splittings at the band edges", "method": {"name": "r²SCAN with spin–orbit coupling", "program": "dft", "known_error": "In our tests on 11 semiconductors with no atom heavier than tellurium, r²SCAN's split-off energies were typically 5% under the measured ones (in Carrier and Wei, arXiv:cond-mat/0403409), while its gaps are usually too narrow, and its spin splittings have had only one test against measurement (Sakano et al., arXiv:1205.3005)."}, "notes": ["The bands, and so the gap, were made self-consistent with spin–orbit coupling, with no atom moved.", "Coordinates of k are in the reciprocal axes of the conventional cell.", "The remaining notes are on the crystal's structure and ground state.", "The gap in r²SCAN+rVV10 is typically 20 to 30% too narrow, by our tests.", "With spin–orbit coupling a gap in r²SCAN+rVV10 is usually too narrow, so it needn't be nearer the real one than the gap without."], "values": {"r²SCAN_gap_without_the_coupling_eV": 1.92, "r²SCAN_gap_with_the_coupling_eV": 1.69, "valence_top_at": "near k = (0.06, 0.04, 1.46)", "conduction_bottom_at": "near k = (0.21, 0, 0.12)", "valence_spin_splitting_meV": 370, "conduction_spin_splitting_meV": 72}, "structure": {"cell": {"a": 3.601, "c": 21.013}, "sites": [["Hf", "3a", 0, 0, 0], ["H", "3a", 0, 0, 0.3337], ["Te", "3a", 0, 0, 0.5732], ["Cl", "3a", 0, 0, 0.7481]], "relaxed_in": "r²SCAN+rVV10", "starting_structure": "a calculated one from the Alexandria database"}, "ground_state": {"method": "r²SCAN+rVV10", "program": "dft", "energy_above_hull_meV_per_atom": 0, "magnetic_order": "none"}, "notes_on_the_results": {"notes": ["Without the coupling, neither edge is a threefold level that lies clear of the other bands, so no split-off energy is given.", "Spins at the valence edge: the next level's spin isn't opposed to the edge's. The edge and the nearest level with an opposed spin lie 372 meV apart. The edge lies 0.169 Å⁻¹ from the zone-boundary point k = (0, 0, 1.5), where time reversal makes them meet, and 289 meV higher than the band there. The mean of the two branches is higher at the edge too, and without the coupling the edge already lies 0.16 Å⁻¹ from that point. So it has been moved by something besides the splitting, and no linear coefficient describes it. Close to that point the band's branches part by 2αk, with α of 0.06 eV Å across [2 1 −3] and next to nothing along it, which doesn't count as the edge's.", "Spins at the conduction edge: the band's two branches lie 72 meV apart. The edge is a valley away from the k-points at which time reversal makes them meet, so it has no linear coefficient. Of such points the band comes nearest to the edge at the zone-boundary point k = (0, 0, 1.5), 173 meV higher, near which its branches part by 2αk, with α of 0.23 eV Å across [0 0 1] and next to nothing along it."]}, "run_times": {"this_property": ["r²SCAN single point, 2 runs (4 atoms): 7 s (196 k-points) and 9 s (500 k-points) on 4 vCPUs (Intel Xeon).", "r²SCAN single point with band energies, 3 runs (4 atoms, 196 k-points): from 7 s (bands at 12 k-points) to 11 s (bands at 96 k-points) on 4 vCPUs (Intel Xeon), summing to 27 s.", "r²SCAN+SOC single point with band energies (4 atoms, 196 k-points, with a search for the band edges over many further k-points): 15 s on 16 vCPUs (Intel Xeon).", "Together these used 6.9 vCPU-minutes."]}}